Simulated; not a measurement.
{"material": "amorphous Si₅₀Sr₄₀Ca₁₀ oxynitride with 35% N", "family": "silicate glasses and oxynitrides", "design": {"base": "Si", "second": "Sr", "second_percent": 40, "third": "Ca", "third_percent": 10, "fourth": null, "fourth_percent": 0, "nitrogen": 35}, "nominal_atomic_percent": {"Ca": 4.39, "N": 19.63, "O": 36.45, "Si": 21.96, "Sr": 17.57}, "method": "One cell of this glass, which learned potentials quenched from the melt and DFT then relaxed. One cell's values scatter about the glass's. Springs kept the hot anions from pairing. So fast a quench leaves more disorder than a real glass has, and the composition may really crystallise or unmix. VASP then calculated the cells in r²SCAN+rVV10 at one k-point, without spin. A cell counts as relaxed if no force is over 0.15 eV/Å. A learned potential proposes how the ions follow a strain or a field, and directions in which it slides are pinned. That can leave one cell's modulus a fifth too high. The moduli are Voigt's averages, an upper bound. Neighbours are counted within 1.32 times the cation's usual distance to its three nearest anions, and their means are over the cations. The mean bond length averages each kind of bond's median. The formation energy is from the elements' crystals and molecules, whose runs had their own cutoff and k-meshes, with no correction. The electrons' responses are plain r²SCAN's. The spectrum is of independent electrons on a finer mesh, with the empty bands raised by HSE06's shift. Tauc's line is fitted where α is 30,000 to 200,000 per cm, and no gap is given where it ends well below the cells' lowest transitions. The index is at 633 nm, from ε∞ in a finite field, with that spectrum's dispersion.", "check_against_measurements": {"summary": "Against measurements on dense films and bulk glasses of oxides and oxynitrides, this method's mean error, and its root-mean-square error in a change, were: density 1% low and 5% (45 cases); Young's modulus 18% low and 21% (29 cases); index 1% high and 3% (34 cases); dielectric constant κ 3% low and 37% (76 cases); Tauc gap 13% low and 23% (31 cases, and 1 with no value). Over amorphous materials of all sorts, they were 1% high and 2% for 50 bond lengths, and 1% high and 13% for 53 coordination numbers. No formation energy or thermal conductivity was compared.", "properties": {"density": {"bar": "met", "least_change_taken_as_resolved": "12%"}, "Young's modulus": {"bar": "missed, with an error in a change of 21% (23% among films), against a bar of 11% and 64% for predicting no change", "least_change_taken_as_resolved": "26%"}, "refractive index": {"bar": "missed, with an error in a change of 4.1% among films, against a bar of 3.5% and 19% for predicting no change", "least_change_taken_as_resolved": "7%"}, "dielectric constant κ": {"bar": "missed, with an error in a change of 37% (45% among films), against a bar of 15% and 90% for predicting no change", "least_change_taken_as_resolved": "45%"}, "Tauc gap": {"bar": "missed, with an error in a change of 23%, against a bar of 9% and 39% for predicting no change", "least_change_taken_as_resolved": "26%"}, "mean bond length": {"bar": "missed, with an error in a change of 2.7% among films, against a bar of 2% and 22% for predicting no change", "least_change_taken_as_resolved": "4%"}, "mean coordination number": {"bar": "missed, with an error in a change of 13% (15% among films), against a bar of 10% and 69% for predicting no change", "least_change_taken_as_resolved": "17%"}}}, "atoms_in_the_cell": {"Ca": 4, "N": 20, "O": 38, "Si": 23, "Sr": 18}, "density_g_per_cm3": 3.644, "youngs_modulus_gpa": 79.646, "mean_coordination": 5.378, "mean_bond_length_angstrom": 2.244, "formation_energy_ev_per_atom": -2.531, "static_dielectric_constant": 10.565, "refractive_index": 1.798, "tauc_gap_ev": 4.497, "bulk_modulus_gpa": 65.221, "shear_modulus_gpa": 30.716, "electronic_dielectric_constant": 3.147, "hse06_gap_between_levels_at_gamma_ev": 3.5, "failures": [], "structure_from_the_learned_potential": {"cubic_cell_side_angstrom": 11.444, "positions_angstrom": {"Ca": [[1.696, 8.12, 8.822], [3.283, 4.649, 7.743], [9.753, 11.137, 4.238], [0.103, 8.248, 5.422]], "N": [[4.92, 0.746, 1.319], [5.368, 0.88, 9.953], [6.31, 4.182, 5.219], [0.875, 6.716, 0.3], [7.288, 8.961, 3.056], [6.807, 6.622, 9.689], [7.487, 10.921, 5.182], [3.03, 8.437, 11.016], [8.758, 1.004, 6.957], [10.074, 1.388, 9.442], [5.835, 9.323, 10.313], [10.926, 8.196, 9.874], [3.826, 10.234, 9.031], [7.458, 1.161, 2.571], [4.199, 7.416, 8.766], [4.951, 1.957, 3.89], [6.062, 1.727, 6.501], [3.456, 5.463, 0.363], [3.149, 7.262, 2.048], [6.447, 10.777, 7.834]], "O": [[5.83, 8.734, 5.235], [9.395, 1.187, 0.666], [2.623, 3.577, 9.818], [9.643, 10.43, 10.759], [0.243, 3.151, 1.362], [5.425, 5.622, 7.342], [3.754, 3.19, 6.08], [7.701, 4.221, 7.729], [5.388, 10.744, 3.408], [2.449, 0.184, 6.243], [0.807, 7.411, 3.357], [8.348, 8.665, 9.182], [7.068, 2.233, 0.09], [7.648, 6.368, 6.28], [0.855, 3.978, 3.734], [9.02, 6.89, 2.703], [8.604, 3.625, 1.799], [4.085, 4.964, 3.143], [2.831, 8.542, 4.5], [4.851, 4.781, 9.538], [0.945, 4.146, 7.221], [9.778, 9.606, 2.391], [5.735, 6.428, 1.707], [10.822, 6.42, 6.765], [0.409, 0.224, 11.295], [1.589, 1.56, 3.101], [0.346, 10.587, 5.042], [0.11, 0.608, 7.237], [10.539, 1.991, 3.768], [0.584, 5.9, 9.111], [1.999, 6.494, 6.946], [4.603, 3.069, 0.065], [7.764, 8.183, 0.268], [10.013, 10.28, 8.182], [9.45, 8.64, 4.758], [2.045, 9.662, 2.192], [1.242, 9.437, 7.179], [10.045, 5.593, 10.761]], "Si": [[7.139, 8.172, 10.243], [10.018, 0.532, 7.947], [4.211, 8.742, 9.813], [4.222, 5.92, 1.878], [6.809, 4.992, 6.612], [5.272, 2.777, 5.377], [8.916, 8.447, 3.21], [5.765, 0.912, 2.848], [5.527, 10.757, 9.24], [0.637, 5.711, 7.426], [2.529, 7.012, 0.4], [5.396, 6.243, 8.893], [2.172, 8.275, 3.049], [5.498, 1.634, 11.438], [8.167, 2.144, 1.376], [9.804, 9.357, 9.502], [6.538, 9.869, 4.28], [3.824, 4.235, 10.672], [0.337, 2.597, 2.881], [1.024, 10.866, 6.483], [7.115, 0.369, 6.599], [10.325, 0.551, 10.876], [11.253, 6.638, 10.452]], "Sr": [[2.899, 11.198, 3.888], [10.957, 5.487, 2.175], [8.995, 6.077, 8.369], [3.376, 2.898, 2.248], [2.805, 11.14, 11.339], [0.04, 9.254, 0.861], [1.103, 2.366, 5.661], [8.243, 2.568, 4.647], [7.515, 2.209, 8.897], [3.995, 1.231, 7.767], [3.948, 8.953, 6.643], [7.902, 8.851, 6.696], [5.236, 8.841, 1.51], [6.669, 6.512, 4.037], [0.25, 3.405, 10.408], [2.348, 5.654, 4.587], [7.823, 5.732, 0.629], [7.922, 10.499, 1.074]]}}, "structure_relaxed_by_dft": {"cubic_cell_side_angstrom": 11.424, "positions_angstrom": {"Ca": [[1.699, 8.145, 8.822], [3.271, 4.648, 7.739], [9.689, 11.114, 4.233], [0.085, 8.246, 5.396]], "N": [[4.928, 0.703, 1.336], [5.343, 0.856, 9.956], [6.288, 4.171, 5.205], [0.866, 6.706, 0.301], [7.245, 8.938, 3.035], [6.816, 6.59, 9.687], [7.45, 10.862, 5.189], [3.039, 8.422, 11.023], [8.747, 1.008, 6.91], [10.036, 1.405, 9.419], [5.853, 9.287, 10.318], [10.923, 8.21, 9.853], [3.834, 10.179, 9.015], [7.459, 1.141, 2.6], [4.199, 7.37, 8.779], [4.928, 1.949, 3.886], [6.046, 1.706, 6.469], [3.448, 5.44, 0.363], [3.126, 7.224, 2.06], [6.461, 10.776, 7.851]], "O": [[5.792, 8.67, 5.221], [9.374, 1.187, 0.675], [2.613, 3.562, 9.792], [9.61, 10.427, 10.734], [0.236, 3.157, 1.339], [5.407, 5.599, 7.335], [3.74, 3.195, 6.068], [7.67, 4.189, 7.715], [5.36, 10.72, 3.433], [2.448, 0.184, 6.229], [0.774, 7.436, 3.33], [8.344, 8.638, 9.137], [7.047, 2.217, 0.118], [7.633, 6.343, 6.266], [0.949, 3.976, 3.688], [8.983, 6.863, 2.701], [8.587, 3.622, 1.822], [4.181, 4.967, 3.132], [2.813, 8.531, 4.491], [4.864, 4.732, 9.532], [0.948, 4.176, 7.179], [9.728, 9.596, 2.378], [5.73, 6.489, 1.654], [10.799, 6.453, 6.747], [0.402, 0.234, 11.275], [1.586, 1.534, 3.063], [0.319, 10.592, 5.032], [0.123, 0.632, 7.237], [10.539, 2.045, 3.779], [0.606, 5.924, 9.078], [2.016, 6.527, 6.909], [4.576, 3.033, 0.087], [7.874, 8.159, 0.239], [9.99, 10.285, 8.159], [9.412, 8.631, 4.739], [2.067, 9.65, 2.167], [1.227, 9.429, 7.166], [10.029, 5.585, 10.712]], "Si": [[7.165, 8.142, 10.231], [10.0, 0.549, 7.921], [4.222, 8.7, 9.821], [4.239, 5.922, 1.852], [6.783, 4.974, 6.596], [5.252, 2.771, 5.363], [8.873, 8.428, 3.194], [5.763, 0.903, 2.866], [5.522, 10.717, 9.239], [0.65, 5.744, 7.391], [2.517, 6.992, 0.404], [5.401, 6.203, 8.899], [2.162, 8.264, 3.035], [5.481, 1.606, 0.013], [8.155, 2.134, 1.402], [9.787, 9.353, 9.476], [6.504, 9.82, 4.278], [3.816, 4.207, 10.662], [0.356, 2.599, 2.858], [1.014, 10.86, 6.47], [7.107, 0.359, 6.583], [10.293, 0.565, 10.853], [11.238, 6.644, 10.423]], "Sr": [[2.894, 11.181, 3.882], [10.952, 5.492, 2.182], [8.988, 6.024, 8.356], [3.369, 2.912, 2.271], [2.791, 11.122, 11.316], [0.023, 9.252, 0.875], [1.092, 2.377, 5.649], [8.245, 2.597, 4.67], [7.481, 2.184, 8.888], [3.99, 1.217, 7.749], [3.914, 8.883, 6.635], [7.876, 8.801, 6.684], [5.134, 8.887, 1.535], [6.628, 6.472, 4.014], [0.232, 3.42, 10.371], [2.429, 5.662, 4.567], [7.825, 5.728, 0.647], [7.875, 10.475, 1.051]]}}, "run_times": ["melt and quench on the learned potential PET-MAD-S 1.6 (with VASP's single points, to correct its pressure), 6 runs (100 to 103 atoms): 5,651 to 7,016 s each on 4 vCPUs (AMD EPYC, Intel Xeon).", "r²SCAN+rVV10 relaxation in VASP, 6 runs (100 to 103 atoms): 254 to 3,477 s each on 16 vCPUs (AMD EPYC, Intel Xeon).", "r²SCAN response to a field in VASP, 4 runs (100 to 103 atoms): 1,003 to 1,655 s each on 16 vCPUs (AMD EPYC, Intel Xeon).", "r²SCAN+rVV10 force constants in VASP, 4 runs (100 to 103 atoms): 551 to 1,159 s each on 16 vCPUs (AMD EPYC).", "r²SCAN+rVV10 elastic constants in VASP, 5 runs (100 to 103 atoms): 828 to 1,629 s each on 16 vCPUs (AMD EPYC, Intel Xeon).", "HSE06 levels in VASP, 4 runs (100 to 103 atoms): 247 to 321 s each on 16 vCPUs (AMD EPYC).", "r²SCAN optical spectrum in VASP, 4 runs (100 to 103 atoms): 569 to 967 s each on 16 vCPUs (AMD EPYC).", "r²SCAN+rVV10 elastic constants in VASP, with no result: 1,439 s on 16 vCPUs (Intel Xeon)."]}